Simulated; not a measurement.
{"material": "HfO2 with Ba on 3.12% of the cation sites and Ta on 6.25% of the cation sites, stress-free", "series": ["Fluorite oxides with 1 Ba on cation sites and 2 Ta on cation sites, in a cell of 32 formula units, stress-free: the host changes", "HfO2 with 1 X on cation sites and 2 Ta on cation sites, in a cell of 32 formula units, stress-free: the element X changes", "HfO2 with n Ba on cation sites and 2n Ta on cation sites, in a cell of 32 formula units, stress-free: the number n changes"], "method": "Plane-wave PAW DFT in our DFT code, with static nuclei, in a neutral periodic cell of 32 formula units, Hf29Ta2BaO64. Structures were searched with the learned potential PET-MAD, which also proposed the steps, and relaxed on r²SCAN+rVV10's forces at the k-point (¼, ¼, ¼). Values in r²SCAN, PBEsol and LDA are each relaxed again in that functional, on its own lattice, and HSE06's are single points on the r²SCAN+rVV10 structures. Energies, gaps and charges are taken on four k-points that include Γ, after a search for lower electronic states, which also tries spin in the main method, and in the others if the gap is narrow. A gap is between the last filled and the first empty level there, a defect's included. The smooth cutoff is centred at 570 eV, or 510 eV in HSE06. The cell's edges are free and its angles held, but for the monoclinic phase's own. The polar phase's long axis is a, its polar and spacer layers alternate along b, and its polar axis is c. Space groups are those of the pure oxides. Each phase was tested for a plateau by relaxing its atoms further, towards 0.001 eV/Å, and then its cell if they moved, and any fall of over 0.5 meV per formula unit was kept. The cations are in one fixed quasi-random arrangement. VASP 6.6.1 repeated the r²SCAN+rVV10 points at (¼, ¼, ¼) and 600 eV. Coordinations are Hoppe's effective ones, with their weighted bond lengths. The search for the tetragonal phase leans against forms in which Hf and Zr lose their eighth bond, and of two searches for a sevenfold phase, one that keeps it whole is preferred to one that half collapses. Two cells' levels are lined up by the mean electrostatic potential at their O atoms. There is no vibrational, surface or interface energy.", "known_errors": ["The checks against measurements give mean differences, for r²SCAN+rVV10 unless another method is named. Our marks were set beforehand. A value's is in brackets, and changes between compositions or stresses have to be within 50% of their size, with 80% going the right way.", "The polar phase's lattice constants, against measured ones of HfO2 with Ce, Y or Zr and of ZrO2: 0.6% off on 16 values (mark 1%). This met our marks.", "The HSE06 gap, against a film of Hf0.5Zr0.5O2: 6% too high on 1 value (mark 10%). This met our marks.", "The tetragonal phase's energy over the monoclinic's at 0 K, against the heats of that change in hot HfO2 and ZrO2: 28% too high on 2 values (mark 30%); the change is 98% off. This missed our marks.", "Whether the dopants with which one lab found a high remanent polarisation (Y, La, Sr, Ba, Nd, Sm and Er) favour polar over monoclinic HfO2, at 6.25%, more than those with a low one (Al, Ga, In, Mg, Co and Ni): 42 of 42 pairs go the right way. This met our marks. The order within either group wasn't tested.", "Which way HfO2's phases move with more Y, Sr, Ba, Mg or Ce, against experiment: 5 of 6 go the right way. This met our marks. The wrong one is Mg's.", "Other dopants weren't checked, nor the effects of vacancies or strain.", "VASP's r²SCAN+rVV10 differs by 6% on 23 energies (of 36 meV per formula unit on average).", "In undoped crystals, on 33 energies (of 47 meV per formula unit on average), the differences from the RPA are 6% for r²SCAN+rVV10, 33% for r²SCAN, 13% for PBEsol, 35% for LDA and 50% for HSE06.", "A doped cell's stress-free phases are searched twice, the second time harder. So a lower form may remain.", "Another quasi-random arrangement of the dopants changed 84 energies between phases by 24% on average, and 28 meV per formula unit at most."], "doubts": ["Some of these results are doubtful; see the notes after them."], "energy_over_the_polar_phase_meV_per_formula_unit": {"monoclinic (P2₁/c)": {"r²SCAN+rVV10": -35.8, "r²SCAN": -51.6, "PBEsol": -51.4, "LDA": -40.8, "HSE06": -59.1, "r²SCAN+rVV10 in VASP": -37.0, "methods_agree_on_the_sign": "yes"}, "antipolar orthorhombic (Pbca)": {"r²SCAN+rVV10": -20.4, "r²SCAN": -16.0, "PBEsol": -17.0, "LDA": -19.5, "HSE06": -13.3, "r²SCAN+rVV10 in VASP": -21.4, "methods_agree_on_the_sign": "yes"}, "tetragonal (P4₂/nmc)": {"r²SCAN+rVV10": 46.1, "r²SCAN": 46.2, "PBEsol": 42.5, "LDA": 39.5, "HSE06": 41.4, "r²SCAN+rVV10 in VASP": 46.7, "methods_agree_on_the_sign": "yes"}, "non-polar orthorhombic (Pbcn)": {"r²SCAN+rVV10": 43.5, "r²SCAN": 1.8, "PBEsol": 41.4, "HSE06": -19.7, "r²SCAN+rVV10 in VASP": 51.7, "methods_agree_on_the_sign": "no among these, but there is no value in LDA"}}, "lowest_of_these": {"r²SCAN+rVV10": "monoclinic", "r²SCAN": "monoclinic", "PBEsol": "monoclinic", "LDA": "monoclinic", "HSE06": "monoclinic", "r²SCAN+rVV10 in VASP": "monoclinic"}, "r²SCAN+rVV10_over_the_polar_phase_in_two_other_quasi_random_arrangements_searched_once_meV_per_formula_unit": [{"monoclinic": -36.1, "antipolar": -21.7, "tetragonal": 50.2, "Pbcn": 22.9}, {"monoclinic": -38.2, "antipolar": -17.3, "tetragonal": 58.9, "Pbcn": 25.0}], "changes": {"from": "HfO2, stress-free", "the monoclinic (P2₁/c) phase's energy over the polar phase's, in meV per formula unit": {"r²SCAN+rVV10": 8.4, "r²SCAN": 10.1, "PBEsol": 9.4, "LDA": 8.8, "HSE06": 10.2, "methods_agree_on_the_sign": "yes"}, "the antipolar orthorhombic (Pbca) phase's energy over the polar phase's, in meV per formula unit": {"r²SCAN+rVV10": -0.6, "r²SCAN": 0.0, "PBEsol": -0.3, "LDA": -0.9, "HSE06": 0.1, "methods_agree_on_the_sign": "too close to tell"}, "the tetragonal (P4₂/nmc) phase's energy over the polar phase's, in meV per formula unit": {"r²SCAN+rVV10": -35.2, "r²SCAN": -36.5, "PBEsol": -32.8, "LDA": -28.8, "HSE06": -35.8, "methods_agree_on_the_sign": "yes"}, "the non-polar orthorhombic (Pbcn) phase's energy over the polar phase's, in meV per formula unit": {"r²SCAN+rVV10": -22.4, "r²SCAN": -18.6, "PBEsol": -21.2, "HSE06": -15.6, "methods_agree_on_the_sign": "yes among these, but there is no value in LDA"}, "the polar phase's gap, in eV": {"r²SCAN+rVV10": -1.13, "r²SCAN": -1.09, "PBEsol": -0.99, "LDA": -1.04, "HSE06": -1.16, "methods_agree_on_the_sign": "yes"}, "the polar phase's last filled and first empty levels, in eV": {"HSE06": [0.38, -0.78]}}, "phases": {"polar orthorhombic (Pca2₁)": {"search": "PET-MAD relaxed 51 starts, of which 51 kept this phase, and r²SCAN+rVV10 refined 2.", "r²SCAN+rVV10": {"a_b_c_A": [5.249, 5.038, 5.064], "volume_per_cation_site_A3": 33.48, "by_element": {"Ta": {"coordination": 6.7, "bond_A": 2.05, "bader_charge_e": 3.04}, "Hf": {"coordination": 6.7, "bond_A": 2.132, "bader_charge_e": 2.73}, "Ba": {"coordination": 7.0, "bond_A": 2.482, "bader_charge_e": 1.54}, "O": {"coordination": 3.3, "bond_A": 2.125, "bader_charge_e": -1.36}}, "mean_anion_shifts_from_fluorite_A": {"tetragonal_along_a": 0.355, "polar_along_c": 0.29, "antipolar_along_c": 0.289}, "rms_shift_from_the_pure_phase_A": 0.12}, "r²SCAN": {"a_b_c_A": [5.267, 5.05, 5.082]}, "PBEsol": {"a_b_c_A": [5.246, 5.037, 5.063]}, "LDA": {"a_b_c_A": [5.198, 4.997, 5.017]}, "gap_eV": {"r²SCAN+rVV10": 3.85, "r²SCAN": 3.89, "PBEsol": 3.39, "LDA": 3.33, "HSE06": 4.98}}, "monoclinic (P2₁/c)": {"search": "PET-MAD relaxed 51 starts, of which 51 kept this phase, and r²SCAN+rVV10 refined 2.", "r²SCAN+rVV10": {"a_b_c_A": [5.26, 5.107, 5.201], "angles_deg": [90.0, 90.0, 98.9], "volume_per_cation_site_A3": 34.51, "by_element": {"Ta": {"coordination": 6.7, "bond_A": 2.046, "bader_charge_e": 3.04}, "Hf": {"coordination": 6.7, "bond_A": 2.127, "bader_charge_e": 2.72}, "Ba": {"coordination": 6.7, "bond_A": 2.47, "bader_charge_e": 1.53}, "O": {"coordination": 3.3, "bond_A": 2.123, "bader_charge_e": -1.35}}}, "r²SCAN": {"a_b_c_A": [5.3, 5.134, 5.199], "angles_deg": [90.0, 90.0, 99.1]}, "PBEsol": {"a_b_c_A": [5.273, 5.114, 5.194], "angles_deg": [90.0, 90.0, 99.3]}, "LDA": {"a_b_c_A": [5.213, 5.064, 5.159], "angles_deg": [90.0, 90.0, 99.2]}, "gap_eV": {"r²SCAN+rVV10": 3.83, "r²SCAN": 3.81, "PBEsol": 3.34, "LDA": 3.32, "HSE06": 4.97}, "last_filled_and_first_empty_levels'_shifts_from_the_polar_phase_eV": {"HSE06": [0.04, 0.03]}}, "antipolar orthorhombic (Pbca)": {"search": "PET-MAD relaxed 51 starts, of which 51 kept this phase, and r²SCAN+rVV10 refined 2.", "r²SCAN+rVV10": {"a_b_c_A": [5.235, 5.008, 5.068], "volume_per_cation_site_A3": 33.22, "by_element": {"Ta": {"coordination": 6.7, "bond_A": 2.049, "bader_charge_e": 3.04}, "Hf": {"coordination": 6.8, "bond_A": 2.135, "bader_charge_e": 2.73}, "Ba": {"coordination": 7.0, "bond_A": 2.489, "bader_charge_e": 1.54}, "O": {"coordination": 3.3, "bond_A": 2.127, "bader_charge_e": -1.35}}}, "r²SCAN": {"a_b_c_A": [5.245, 5.024, 5.084]}, "PBEsol": {"a_b_c_A": [5.232, 5.008, 5.066]}, "LDA": {"a_b_c_A": [5.191, 4.966, 5.02]}, "gap_eV": {"r²SCAN+rVV10": 3.75, "r²SCAN": 3.76, "PBEsol": 3.29, "LDA": 3.25, "HSE06": 4.89}, "last_filled_and_first_empty_levels'_shifts_from_the_polar_phase_eV": {"HSE06": [0.08, 0.0]}}, "tetragonal (P4₂/nmc)": {"search": "PET-MAD relaxed 51 starts, of which 50 kept this phase, and r²SCAN+rVV10 refined 8.", "r²SCAN+rVV10": {"a_b_c_A": [5.161, 5.093, 5.096], "volume_per_cation_site_A3": 33.48, "by_element": {"Ta": {"coordination": 5.7, "bond_A": 1.981, "bader_charge_e": 3.02}, "Hf": {"coordination": 6.7, "bond_A": 2.139, "bader_charge_e": 2.74}, "Ba": {"coordination": 7.9, "bond_A": 2.524, "bader_charge_e": 1.53}, "O": {"coordination": 3.3, "bond_A": 2.13, "bader_charge_e": -1.36}}, "rms_shift_from_the_pure_phase_A": 0.34, "share_of_Hf_and_Zr_with_eight_bonds_of_those_that_vacancies_allow": 0.31}, "r²SCAN": {"a_b_c_A": [5.182, 5.103, 5.106]}, "PBEsol": {"a_b_c_A": [5.155, 5.091, 5.093]}, "LDA": {"a_b_c_A": [5.103, 5.049, 5.051]}, "gap_eV": {"r²SCAN+rVV10": 4.27, "r²SCAN": 4.3, "PBEsol": 3.76, "LDA": 3.74, "HSE06": 5.41}, "last_filled_and_first_empty_levels'_shifts_from_the_polar_phase_eV": {"HSE06": [-0.34, 0.09]}}, "non-polar orthorhombic (Pbcn)": {"search": "PET-MAD relaxed 51 starts, of which 51 kept this phase, and r²SCAN+rVV10 refined 3.", "r²SCAN+rVV10": {"a_b_c_A": [5.706, 4.917, 5.207], "volume_per_cation_site_A3": 36.53, "by_element": {"Ta": {"coordination": 5.9, "bond_A": 2.016, "bader_charge_e": 3.05}, "Hf": {"coordination": 5.8, "bond_A": 2.081, "bader_charge_e": 2.73}, "Ba": {"coordination": 6.7, "bond_A": 2.533, "bader_charge_e": 1.56}, "O": {"coordination": 2.8, "bond_A": 2.077, "bader_charge_e": -1.36}}}, "r²SCAN": {"a_b_c_A": [5.738, 4.919, 5.228]}, "PBEsol": {"a_b_c_A": [5.707, 4.92, 5.203]}, "gap_eV": {"r²SCAN+rVV10": 4.45, "r²SCAN": 4.43, "PBEsol": 3.97, "HSE06": 5.6}, "last_filled_and_first_empty_levels'_shifts_from_the_polar_phase_eV": {"HSE06": [-0.4, 0.22]}}}, "r²SCAN+rVV10_structure_of_the_polar_phase": {"cell_A": [[10.498, 0.0, 0.0], [0.0, 10.075, 0.0], [0.0, 0.0, 10.128]], "fractional_positions": {"Ta": "0.0172 0.0081 0.0014; 0.5170 0.5138 0.4991", "Hf": "0.0156 0.0116 0.4994; 0.9802 0.2395 0.2485; 0.9790 0.2441 0.7519; 0.0143 0.5094 0.9979; 0.0142 0.5121 0.5052; 0.9843 0.7392 0.2487; 0.9862 0.7414 0.7498; 0.2364 0.0114 0.2502; 0.2324 0.0078 0.7498; 0.2673 0.2377 0.9951; 0.2657 0.2415 0.5074; 0.2312 0.5068 0.7494; 0.2641 0.7404 0.0033; 0.2637 0.7458 0.5004; 0.5174 0.0050 0.9946; 0.5160 0.0124 0.5006; 0.4873 0.2325 0.2427; 0.4843 0.2433 0.7509; 0.5164 0.5101 0.9991; 0.4864 0.7476 0.2529; 0.4808 0.7411 0.7511; 0.7345 0.0061 0.2502; 0.7332 0.0080 0.7487; 0.7641 0.2416 0.9985; 0.7658 0.2425 0.4989; 0.7342 0.5063 0.2500; 0.7329 0.5109 0.7498; 0.7645 0.7402 0.0036; 0.7683 0.7442 0.4993", "Ba": "0.2452 0.4975 0.2517", "O": "0.1313 0.1376 0.1188; 0.1174 0.1512 0.3743; 0.1318 0.1470 0.6285; 0.1081 0.1374 0.8768; 0.0447 0.3979 0.1637; 0.1778 0.4111 0.4782; 0.0546 0.4187 0.6987; 0.1838 0.4088 0.9340; 0.1151 0.6611 0.1143; 0.1080 0.6577 0.3880; 0.1327 0.6486 0.6294; 0.1179 0.6459 0.8729; 0.0608 0.9173 0.1767; 0.1827 0.9171 0.4330; 0.0651 0.9119 0.6810; 0.1800 0.9147 0.9359; 0.3864 0.0798 0.1224; 0.3696 0.1132 0.3747; 0.3827 0.1049 0.6254; 0.3667 0.1047 0.8715; 0.3225 0.2980 0.1706; 0.4321 0.3553 0.4338; 0.3141 0.3330 0.6925; 0.4364 0.3388 0.9307; 0.4013 0.6287 0.1133; 0.3890 0.6189 0.3949; 0.3852 0.5998 0.6280; 0.3634 0.6038 0.8745; 0.3084 0.8344 0.1910; 0.4290 0.8524 0.4287; 0.3139 0.8390 0.6805; 0.4282 0.8426 0.9246; 0.6326 0.1407 0.1233; 0.6187 0.1460 0.3759; 0.6327 0.1467 0.6253; 0.6182 0.1444 0.8740; 0.5591 0.4119 0.1821; 0.6769 0.4149 0.4371; 0.5617 0.4150 0.6749; 0.6829 0.4106 0.9271; 0.6395 0.6415 0.1265; 0.6187 0.6421 0.3768; 0.6305 0.6444 0.6220; 0.6148 0.6456 0.8743; 0.5714 0.9065 0.1744; 0.6799 0.9086 0.4267; 0.5659 0.9100 0.6800; 0.6853 0.9071 0.9272; 0.8855 0.1007 0.1198; 0.8653 0.1049 0.3744; 0.8810 0.1081 0.6244; 0.8683 0.1000 0.8773; 0.8031 0.3297 0.1844; 0.9289 0.3442 0.4273; 0.8116 0.3410 0.6793; 0.9259 0.3394 0.9278; 0.8790 0.6001 0.1258; 0.8645 0.6078 0.3748; 0.8808 0.6082 0.6268; 0.8651 0.6121 0.8751; 0.8169 0.8387 0.1809; 0.9298 0.8463 0.4309; 0.8169 0.8407 0.6811; 0.9383 0.8480 0.9364"}}, "notes_on_the_results": {"doubts": ["The cell that is listed as tetragonal is so only on average. It has distorted with the cell's own period, and only 31% of the Hf and Zr that could have eight bonds keep them. An undistorted tetragonal phase would lie higher.", "In LDA, the Pbcn phase relaxed to a structure nearer to the polar phase. It ended 0.12 Å rms from the pure polar phase, with 0 atoms over 0.7 Å from its sites, and 4% of the way to another variant of it."]}, "run_times": ["one phase's search with PET-MAD, and its r²SCAN+rVV10 relaxations in our DFT code, 20 runs (96 atoms): 159 to 924 s each on 8 vCPUs (AMD EPYC, AMD EPYC 9755, Intel Xeon).", "tighter r²SCAN+rVV10 relaxations of the phases in our DFT code, 15 runs (96 atoms): 74 to 139 s each on 8 vCPUs (AMD EPYC 9755).", "r²SCAN+rVV10 single points in our DFT code, with a search for lower electronic states and Bader charges (96 atoms): 2,289 s on 8 vCPUs (AMD EPYC 9755).", "the phases, bands and saddle relaxed again in r²SCAN, in our DFT code, with steps from PET-MAD (96 atoms): 4,613 s on 8 vCPUs (AMD EPYC 9755).", "tighter r²SCAN relaxations of the phases in our DFT code (96 atoms): 487 s on 8 vCPUs (AMD EPYC 9755).", "r²SCAN single points in our DFT code, with a search for lower electronic states (96 atoms): 1,341 s on 8 vCPUs (AMD EPYC 9755).", "the phases, bands and saddle relaxed again in PBEsol, in our DFT code, with steps from PET-MAD (96 atoms): 2,006 s on 8 vCPUs (AMD EPYC 9755).", "tighter PBEsol relaxations of the phases in our DFT code (96 atoms): 254 s on 8 vCPUs (AMD EPYC 9755).", "PBEsol single points in our DFT code, with a search for lower electronic states (96 atoms): 349 s on 8 vCPUs (AMD EPYC 9755).", "the phases, bands and saddle relaxed again in LDA, in our DFT code, with steps from PET-MAD (96 atoms): 2,192 s on 8 vCPUs (AMD EPYC 9755).", "tighter LDA relaxations of the phases in our DFT code (96 atoms): 388 s on 8 vCPUs (AMD EPYC 9755).", "LDA single points in our DFT code, with a search for lower electronic states (96 atoms): 214 s on 8 vCPUs (AMD EPYC 9755).", "HSE06 single points in our DFT code, with a search for lower electronic states, 2 runs (96 atoms): 83 to 93 s each on one H100.", "r²SCAN+rVV10 single points in our DFT code, with a search for lower electronic states, 2 runs (96 atoms): 426 to 504 s each on 8 vCPUs (AMD EPYC 9755)."]}